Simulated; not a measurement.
{"formula": "SrB2Se4", "space_group": "P2_1/c", "property": "refractive index and optical absorption", "method": {"name": "r²SCAN by independent particles, moved to HSE06's gap, without excitons, local fields, phonons or spin–orbit coupling", "program": "dft", "known_error": "In our tests on 54 crystals with direct gaps over 1.2 eV, it missed the refractive index measured below the gap by 3% on average, while Abbe numbers were about a quarter too high, and absorption near the edge was often only half the measured."}, "notes": ["The onsets share the error of HSE06's gap. In our tests on 150 semiconductors to which it gave 1 to 4 eV, HSE06 missed the measured gap by 0.3 eV on average, and was up to about 1 eV too narrow in ionic ones.", "The remaining notes are on the crystal's structure and ground state.", "The gap in r²SCAN is typically 20 to 30% too narrow, by our tests."], "caution": "The crystal's structure or ground state is in some doubt; see the notes after the results.", "structure": {"cell": {"a": 6.808, "b": 15.038, "c": 6.51, "beta": 109.96}, "sites": [["Sr", "4e", 0.1873, 0.1034, 0.2906], ["B", "4e", 0.2711, 0.7269, 0.8295], ["B", "4e", 0.4672, 0.5834, 0.5771], ["Se", "4e", 0.0793, 0.7396, 0.0142], ["Se", "4e", 0.2601, 0.006, 0.8588], ["Se", "4e", 0.3751, 0.5973, 0.8446], ["Se", "4e", 0.4646, 0.197, 0.0496]], "relaxed_in": "r²SCAN", "starting_structure": "a guess, made by putting other elements into another crystal's structure, and relaxing or resizing it with learned potentials"}, "values": {"refractive_index_at_long_wavelengths": 2.36, "electronic_permittivity": 5.59, "refractive_index_at_589_nm": 2.47, "refractive_index_at_589_nm_by_polarisation": {"at 54° from a": 2.43, "at 34° from c": 2.47, "along b": 2.51}, "birefringence_at_long_wavelengths": 0.071, "birefringence_at_589_nm": 0.085, "abbe_number": 17, "onset_of_direct_absorption_at_1_per_μm_eV": 3.27, "onset_above_band_gap_eV": 0.17, "onset_of_direct_absorption_at_10_per_μm_eV": 4.22, "direct_absorption_at_589_nm_per_μm": 0, "efficiency_of_an_ideal_solar_cell_0.5_μm_thick_by_direct_absorption_percent": 2.2}, "ground_state": {"method": "r²SCAN", "program": "dft", "energy_above_hull_meV_per_atom": 20, "magnetic_order": "none"}, "notes_on_the_results": {"notes": ["Every transition is moved up by 0.55 eV, which makes the least direct gap 3.10 eV, as in HSE06. That is also its band gap.", "The transition across r²SCAN's least direct gap, at Γ, is weak: its Kane energy 2|p|²/m is 0.26 eV, as a mean over polarisations. That is summed over the 2 transitions within about 0.03 eV of the lowest. The first transition at that point whose mean Kane energy is 1 eV or more lies 1.11 eV higher.", "Some polarisation reaches 1 per μm at 3.22 eV, and each has done so by 3.45 eV. But they don't all reach it at once until 3.60 eV.", "Up to 10 eV, the mean ε₂, smoothed by 0.1 eV, has a peak of 11 at 6.9 eV.", "Sunlight (AM1.5G) offers 1.4 mA/cm² above the band gap of 3.10 eV, of which a film 500 nm thick on a mirror, with no reflection at its front, absorbs 0.9. With only the radiative loss of a perfect absorber with that gap, a film's efficiency would be 2.2%.", "The remaining notes are on the crystal's structure and ground state.", "Another structure of this formula, one from our own calculations in space group Cccm, lies 11 meV per atom below the crystal."]}, "run_times": {"this_property": ["HSE06 single point with band energies (28 atoms, 18 k-points, bands at 8 k-points): 42 s on 32 vCPUs (AMD EPYC).", "r²SCAN single point with independent-particle optics (28 atoms, 24 k-points, 297 bands, k·p interpolation between the k-points): 3.7 min on 4 vCPUs (AMD EPYC).", "r²SCAN single point with independent-particle optics (28 atoms, 24 k-points, 1 k-point for the optics, 73 empty bands): 70 s on 4 vCPUs (AMD EPYC).", "Together these used 42 vCPU-minutes."]}}